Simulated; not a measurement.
{"formula": "YBiO3", "space_group": "C2/c", "property": "electronic permittivity and Born charges", "method": {"name": "HSE06 perturbation theory, with the ions held, on the structure from r²SCAN", "program": "dft", "known_error": "In our tests of HSE06 on 19 crystals without moments, the electronic permittivity was typically 2% from the measured one, and at worst 35% too low."}, "notes": ["The indices and the reflectance, at normal incidence, hold well below the gap and above the vibrations, and the polarisability is by Clausius and Mossotti's relation. A single permittivity is a mean over directions, and the single index and the reflectance follow from the mean electronic permittivity. The principal indices are listed lowest first, and the birefringence is their spread.", "Tensors have x along a and y in the plane of a and b, and a Born tensor is that of the atom at its site's listed position, with a row for each direction of the field. An element's sites are numbered in the structure's order.", "The structure's stability wasn't tested in HSE06.", "The values leave out spin–orbit coupling.", "The remaining notes are on the crystal's structure and ground state.", "With spin–orbit coupling a gap in r²SCAN is usually too narrow, so it needn't be nearer the real one than the gap without."], "caution": "The crystal's structure or ground state is in some doubt; see the notes after the results.", "values": {"electronic_permittivity": 4.19, "refractive_index": 2.05, "principal_refractive_indices": [1.989, 2.067, 2.084], "birefringence": 0.095, "reflectance_below_the_gap": 0.118, "electronic_polarisability_Å3_per_formula_unit": 10.1, "electronic_permittivity_tensor": [[4.29, 0, 0.03], [0, 3.96, 0], [0.03, 0, 4.33]], "born_charges_e": [{"site": "Y1", "mean": 3.95, "tensor": [[3.33, 0.9, -0.52], [0.99, 3.96, -0.13], [-0.07, 0.29, 4.55]]}, {"site": "Y2", "mean": 3.8, "tensor": [[4.43, 0, 0.46], [0, 3.61, 0], [-0.13, 0, 3.38]]}, {"site": "Bi", "mean": 3.46, "tensor": [[3.63, 0.41, 0.13], [0.42, 2.92, 0.11], [0.14, 0.21, 3.82]]}, {"site": "O1", "mean": -2.46, "tensor": [[-2.5, 0.34, 0.01], [-0.07, -2.23, 0.12], [0.04, 0.46, -2.65]]}, {"site": "O2", "mean": -2.43, "tensor": [[-1.87, -0.45, 0.19], [-0.25, -2.11, -0.24], [0.18, -0.01, -3.3]]}, {"site": "O3", "mean": -2.45, "tensor": [[-3.14, 0.13, -0.3], [-0.32, -2.36, -0.45], [-0.26, -0.56, -1.83]]}]}, "structure": {"cell": {"a": 10.43, "b": 6.217, "c": 10.649, "beta": 108.51}, "sites": [["Y", "4c", 0.25, 0.25, 0], ["Y", "4e", 0, 0.2505, 0.25], ["Bi", "8f", 0.1363, 0.1623, 0.6357], ["O", "8f", 0.0765, 0.1672, 0.0787], ["O", "8f", 0.1492, 0.0371, 0.8253], ["O", "8f", 0.1709, 0.4577, 0.367]], "relaxed_in": "r²SCAN", "starting_structure": "a guess, made by putting other elements into another crystal's structure, and relaxing or resizing it with learned potentials"}, "ground_state": {"method": "r²SCAN", "program": "dft", "energy_above_hull_meV_per_atom": 51, "magnetic_order": "none"}, "notes_on_the_results": {"notes": ["The remaining notes are on the crystal's structure and ground state.", "Only estimates put some other structures of this formula higher, so one may still be lower. They rest on stored DFT results in the DFT code's r²SCAN+D4, shifted by a fit to the scale of the DFT code's r²SCAN. Only the shift depends on structures that a learned potential relaxed.", "Without spin–orbit coupling, a wide gap in r²SCAN of an oxide of Bi is typically within about 10% of the measured edge of absorption."]}, "run_times": {"this_property": ["HSE06 single point (20 atoms, 15 k-points): 17 s on 16 vCPUs (Intel Xeon).", "HSE06 DFPT permittivity and Born charges with their ground state (20 atoms, 15 k-points, further k-points of its own for the field's response): 2.2 min on 16 vCPUs (AMD EPYC).", "Together these used 40 vCPU-minutes."]}}